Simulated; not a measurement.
{"formula": "CaCuCl4", "space_group": "P2_1/c", "property": "orbital make-up of the electronic states", "method": {"name": "r²SCAN+U+rVV10 (U = 3 eV on Cu), with Löwdin's projections of the states", "program": "our DFT code", "known_error": "In our tests on eleven compounds of Cr to Ni, VASP's U, which acts on other orbitals than our DFT code's, gave the d states 1 to 9 points more of the valence edge, in one made the lowest empty state another band's, and moved the d states' centre up by up to 0.4 eV and the anion's p down by up to 0.6 in the five where those were compared, while another choice of orbitals often changes a share by 10 to 60% of itself."}, "notes": ["Our DFT code projects the states on free atoms' orbitals, made orthogonal by Löwdin's method, and our own script averages over energy, so counts and shares are approximate.", "A shell's centre is the mean energy of the middle 80% of its filled states, over all its element's atoms, and its marks are the means around their 10% and 90% points. Its count includes its share of the bonds, so a formally empty shell has one too.", "Energies are from the valence-band top, and states are counted down to −12 eV, or −17 for Cl 3p. A shell may have gaps between its marks, so its centre is a mean and needn't be a level. Weight in a distant band can pull a mark far out, and the centre too.", "The U lowers the filled states of the shell that it acts on and raises the empty ones, so these figures depend on its size.", "The shares of the highest filled and the lowest empty state are means over any states that are degenerate with them. Those within 0.3 eV can differ, since a flatter band nearby can outweigh that state.", "The rest of the states lies in shells that aren't named, such as most elements' outer s, or in no orbital, as between the atoms. Most metals' empty p shells aren't projected on, so their neighbours' counts and shares take in part of that weight.", "The empty d shell of Ca is projected on for the shares, and not for the counts.", "The d shell of Ca is wide enough to take in part of the neighbours' states, so its weight in the filled states can be too high.", "The remaining notes are on the crystal's structure and ground state.", "In our tests on five chlorides and bromides, the gap in r²SCAN with a U was up to 1.5 eV too narrow.", "r²SCAN+U+rVV10 can choose the wrong magnetic order, or give one to a crystal that really has none."], "caution": "The crystal's structure or ground state is in some doubt; see the notes after the results.", "values": {"filled_shells": {"Cu 3d": {"electrons_per_atom": 9.3, "centre_eV": -3.26, "lower_mark_eV": -4.7, "upper_mark_eV": -1.5}, "Cl 3p": {"electrons_per_atom": 5.6, "centre_eV": -1.72, "lower_mark_eV": -3.6, "upper_mark_eV": -0.5}}, "shares_within_0.3_eV_of_the_valence_band_top_percent": {"Cl 3p": 84, "Cu 3d": 13, "Ca 3d": 1, "the rest": 2}, "shares_within_0.3_eV_of_the_conduction_band_bottom_percent": {"Cu 3d": 55, "Cl 3p": 40, "Ca 3d": 1, "the rest": 4}, "shares_of_the_highest_filled_state_percent": {"Cl 3p": 83, "Cu 3d": 16, "the rest": 1}, "shares_of_the_lowest_empty_state_percent": {"Cu 3d": 56, "Cl 3p": 38, "Ca 3d": 2, "the rest": 4}, "other_spins_edge_below_the_valence_band_top_eV": 0.12, "other_spins_edge_above_the_conduction_band_bottom_eV": 3.53, "top_and_bottom_have_opposite_spins": true}, "structure": {"cell": {"a": 7.283, "b": 6.03, "c": 7.442, "beta": 118.26}, "sites": [["Ca", "2a", 0, 0, 0], ["Cu", "2d", 0.5, 0, 0.5], ["Cl", "4e", 0.1922, 0.202, 0.3685], ["Cl", "4e", 0.3479, 0.7423, 0.7339]], "relaxed_in": "r²SCAN+U+rVV10 (U = 3 eV on Cu)", "starting_structure": "a calculated one from the Alexandria database"}, "ground_state": {"method": "r²SCAN+U+rVV10", "program": "our DFT code", "energy_above_hull_meV_per_atom": 56, "magnetic_order": "ferromagnetic", "kind_of_order_is_decided_in_this_method": false}, "notes_on_the_results": {"notes": ["The remaining notes are on the crystal's structure and ground state.", "The magnetic order is undecided, since the lowest states are too close to rank with confidence.", "The electrons with a U may settle in several states, and this is the lowest that a search found in this cell."]}, "run_times": {"this_property": ["Our DFT code, r²SCAN+U+rVV10 single point with density of states, 2 runs (12 atoms, 4×4×4 k-mesh, 9×9×9 k-mesh for the density of states, spin-polarised): 2.2 to 4.0 min each on 16 vCPUs (Intel Xeon).", "Of these, the runs added for the analysis of the shells (methods run: r²SCAN+U+rVV10) used 35 vCPU-minutes.", "Of these, the runs added for the analysis of the band edges (methods run: r²SCAN+U+rVV10) used 64 vCPU-minutes.", "A calculation may also rest on runs that weren't added for it."]}}